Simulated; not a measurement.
{"formula": "CdAs2O6", "space_group": "P-31m", "property": "lattice thermal conductivity", "of": {"temperature_K": 300}, "method": {"name": "the phonons' Boltzmann equation with three-phonon, four-phonon and isotope scattering, and wave-like tunnelling between branches, on forces from r²SCAN", "program": "The DFT code, phono3py 4.13 and FourPhonon 1.3, with our own scripts for the force constants", "known_error": "In our test of r²SCAN near 300 K on 44 crystals that are bonded in three dimensions, it lay typically 13% above single crystals' measured values and 50% above polycrystals', and one in ten was off by a factor of 2."}, "notes": ["The conductivity is a mean over directions, for the perfect lattice as it is at 0 K, whether or not that survives to this temperature.", "The force constants were fitted to the forces in 100 randomly displaced supercells, with Born charges found by perturbation theory with r²SCAN.", "The strongest bonds set the cubic forces' share, which says little of a loosely held atom.", "The carriers' medians are weighted by the heat that each mode carries, and that of the free path needn't be the product of the other two. These medians follow whichever modes still carry the heat, so more scattering can raise them.", "The carriers' speed along a direction is only its part that way, and the figures that name no direction are of the mean.", "Branches are counted from the lowest at each wavevector.", "The phonons' mesh has 1,089 wavevectors, and a listed mode's share of the heat is that of all its equivalent wavevectors together. The modes nearest Γ also stand for the longer waves that the mesh misses, so their shares, and those of the lowest frequencies, depend on the mesh.", "Tunnelling between branches is in the conductivity, and is left out of the shares of the heat and of the medians.", "The crystal is taken as perfectly ordered, and any mixing of its elements on one kind of site, as in a solid solution, would usually lower the conductivity, and greatly if their masses differ widely.", "Wavevectors q are in the reciprocal axes of the conventional cell.", "The remaining notes are on the crystal's structure and ground state.", "The gap in r²SCAN is typically 20 to 30% too narrow, by our tests."], "values": {"conductivity_W_per_m_K": 12, "conductivity_by_axis_W_per_m_K": {"a": 15, "b": 15, "c": 6.5}, "isotopically_pure_conductivity_W_per_m_K": 12, "conductivity_in_100_nm_grains_W_per_m_K": 8.6, "conductivity_by_axis_within_one_100_nm_grain_W_per_m_K": {"a": 11, "b": 11, "c": 4.1}, "frequency_below_which_heat_is_carried_in_100_nm_grains_cm-1": {"50%": 127, "90%": 389}, "percent_of_heat_by_the_lowest_three_branches_in_100_nm_grains": 49, "lattice_thermal_diffusivity_mm2_per_s": 4.6, "isochoric_heat_capacity_MJ_per_m3_K": 2.6, "heat_carriers": {"median_free_path_nm": 24, "median_speed_km_per_s": 3.2, "median_lifetime_ps": 8.9, "percent_of_heat_capacity_that_carries_half_the_heat": 3.0}, "heat_carriers_along_the_best_direction": {"median_speed_km_per_s": 2.5, "median_lifetime_ps": 8.0, "percent_of_heat_capacity_that_carries_half_the_heat": 2.2}, "heat_carriers_along_the_worst_direction": {"median_speed_km_per_s": 2.2, "median_lifetime_ps": 12, "percent_of_heat_capacity_that_carries_half_the_heat": 0.51}, "frequency_below_which_heat_is_carried_cm-1": {"50%": 93, "90%": 368}, "percent_of_heat_by_frequency_cm-1": {"0 to 50": 15, "50 to 100": 37, "100 to 150": 15, "150 to 200": 9, "200 to 250": 6, "250 to 300": 2, "300 to 350": 3, "350 to 400": 6, "400 to 450": 2, "over 450": 4}, "percent_of_heat_by_branch": {"1": 17, "2": 21, "3": 23, "4": 5, "5": 4, "6": 6, "7 to 27": 24}, "modes_that_carry_the_most_heat": [{"branch": 3, "at": "q = (1/11, 0, 0)", "equivalent_wavevectors": 6, "frequency_cm-1": 54, "speed_km_per_s": 7.2, "lifetime_ps": 37, "percent_of_heat": 6.5}, {"branch": 2, "at": "q = (1/11, 0, 1/9)", "equivalent_wavevectors": 12, "frequency_cm-1": 38, "speed_km_per_s": 3.5, "lifetime_ps": 50, "percent_of_heat": 3.8}, {"branch": 3, "at": "q = (1/11, 0, 1/9)", "equivalent_wavevectors": 12, "frequency_cm-1": 63, "speed_km_per_s": 6.3, "lifetime_ps": 14, "percent_of_heat": 3.5}, {"branch": 3, "at": "q = (0, 0, 1/9)", "equivalent_wavevectors": 2, "frequency_cm-1": 41, "speed_km_per_s": 5.3, "lifetime_ps": 67, "percent_of_heat": 2.5}, {"branch": 2, "at": "q = (1/11, 0, 0)", "equivalent_wavevectors": 6, "frequency_cm-1": 30, "speed_km_per_s": 4.0, "lifetime_ps": 36, "percent_of_heat": 1.9}, {"branch": 1, "at": "q = (1/11, 0, 1/9)", "equivalent_wavevectors": 12, "frequency_cm-1": 35, "speed_km_per_s": 3.8, "lifetime_ps": 21, "percent_of_heat": 1.9}, {"branch": 2, "at": "q = (2/11, −1/11, 1/9)", "equivalent_wavevectors": 6, "frequency_cm-1": 50, "speed_km_per_s": 3.4, "lifetime_ps": 53, "percent_of_heat": 1.5}, {"branch": 3, "at": "q = (1/11, 1/11, 0)", "equivalent_wavevectors": 6, "frequency_cm-1": 90, "speed_km_per_s": 5.9, "lifetime_ps": 15, "percent_of_heat": 1.4}], "heat_capacity_weighted_anharmonic_linewidth_percent_of_frequency": 0.91, "cubic_forces_at_classical_thermal_displacements_percent_of_harmonic": 11, "four_phonon_percent_of_heat_carrying_phonons_scattering": 7, "tunnelling_percent_of_conductivity": 3}, "structure": {"cell": {"a": 4.845, "c": 4.903}, "sites": [["Cd", "1a", 0, 0, 0], ["As", "2d", "1/3", "2/3", 0.5], ["O", "6k", 0.3757, 0, 0.2915]], "relaxed_in": "r²SCAN", "starting_structure": "a measured one from the Crystallography Open Database"}, "ground_state": {"method": "r²SCAN", "program": "dft", "energy_above_hull_meV_per_atom": 0, "magnetic_order": "none"}, "notes_on_the_results": {"notes": ["The conductivity would be 8% higher without four-phonon scattering, and 1% lower in the relaxation-time approximation.", "Our own correction for the longest sound waves, which phono3py's mesh samples poorly, gives 9% of the conductivity.", "The grains' walls are taken to scatter every phonon. The conductivity in grains includes 0.30 W/(m K) of tunnelling, which was calculated again with the walls' scattering added to the modes' widths. The values by axis within one grain include tunnelling.", "By the fitted force constants, the lowest optical mode at Γ is 135 cm⁻¹, moving the atoms mostly perpendicular to c, with 68% of its kinetic energy on Cd, 20% on As and 12% on O; and the lowest mode of the waves that double the cell, at A, is 75 cm⁻¹, moving the atoms mostly perpendicular to c, with 63% of its kinetic energy on As and 37% on O. A mode can be low because its atoms are heavy, so these shares needn't show which atom is held most loosely.", "A separate calculation of its harmonic spectrum, by frozen waves, found no imaginary mode at its own wavevectors."]}, "run_times": {"this_property": ["Drawing of randomly displaced supercells: 1 s on 4 vCPUs (Intel Xeon).", "r²SCAN single point, 104 runs: from 9 s (27 atoms, 2×2×2 k-mesh) to 36 s (45 atoms, 12 k-points) on 4 vCPUs, summing to 32 min.", "r²SCAN DFPT permittivity and Born charges with their ground state (9 atoms, 5×5×5 k-mesh, further k-points of its own for the field's response): 23 s on 4 vCPUs (Intel Xeon).", "phono3py and FourPhonon, phonon Boltzmann transport with three-phonon scattering and randomly sampled four-phonon processes, after a fit of force constants to given forces (9 atoms, 1,089 three-phonon q-points): 5.5 min on 16 vCPUs (AMD EPYC).", "Together these used 3.6 vCPU-hours."]}}